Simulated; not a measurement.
{"fragment": "HfHCpCl2", "formula": "HfC5H6Cl2", "abbreviations": {"Cp": "cyclopentadienyl, C5H5"}, "face": "HfN(100)", "about": "Part of a network of reactions for the thermal atomic layer deposition of HfN on itself. The slab was cut from the crystal at rev-vdW-DF2's lattice (a = 4.529 Å), and is 6.9 Å thick, with its lowest 50% of atoms held and Hf and N outermost. In rev-vdW-DF2 it had the lowest surface energy of 6 endings with the film's own formula, of 6 low-index faces that aren't polar, each in its smallest cell. In rev-vdW-DF2's tests of this slab with Cl, CO and an adatom, a finer k-mesh than the energies' moved an energy of adsorption by up to 0.02 eV (1.1%), a wider cell (where the site was the same) by 0.01 eV (0.6%), and more held layers by 0.07 eV (3.0%), where the percentages are of those energies' mean size. Its low work function can bring the program's warning of density in the vacuum, but 7.5 Å more vacuum moved the energies of NH₃, NH₂ and Br by at most 0.001 eV (0.1% of their binding). Vibrations are taken on a rigid slab, so by the reduced mass the stretch of a bond to one of its N, other than H's, can be a quarter or more too low.", "method": "Plane-wave PAW DFT. rev-vdW-DF2 made the structures and vibrations, from starts that learned potentials proposed, and r²SCAN+rVV10, optB88-vdW and RPBE are single points on those structures. optB88-vdW is close kin to rev-vdW-DF2, so their agreement shows little, and RPBE has no dispersion, so it binds large fragments too weakly. A star marks what is adsorbed. Each fragment is alone in its cell on a clean face, where a film that grows is crowded and rough. Energies are electronic, with no zero-point energy unless they say so. The slab is Hf40N40, with its lowest 40 atoms held, in a cell of 1.03 nm² by 25 Å, with a dipole correction. Its k-mesh is 2×2 shifted for structures and 3×3 for energies, which are extrapolated from a Gaussian smearing of 0.2 eV. Each energy had a search for lower electronic states. rev-vdW-DF2's also tested for a magnet, and the other methods have spin only where it found one. Free molecules and solids were relaxed in rev-vdW-DF2 too, in cells and meshes of their own, and each method has one cutoff for them and the slab. Atoms count as bonded within 1.22 times the sum of their covalent radii plus 0.1 Å, and hollows of different stacking aren't told apart. Wavenumbers are with the slab held still, so by the reduced mass the stretch of a bond to one of its atoms is too low, by up to about half where that atom is much the lighter.", "search": "The learned potential PET-MAD relaxed 112 starts, which were made by docking it at random sites. It then tried 96 changes to the lowest. Another learned potential relaxed 144 more starts. DFT relaxed 3 of the proposed structures.", "known_errors": ["Against 9 binding energies of H, O and small molecules on Ru, Rh and Ir, derived from measurements, the mean absolute error was 0.33 eV (29% of the mean size) in rev-vdW-DF2, 0.49 (43%) in r²SCAN+rVV10, 0.33 (29%) in optB88-vdW and 0.29 (25%) in RPBE. In rev-vdW-DF2, all of them were too strong. RPBE's error is mostly that of NH₃ and two alkanes, which it binds too weakly or not at all. In rev-vdW-DF2, 7 differences between them of over 0.2 eV (0.61 on average) were 25% off, and 100% had the right sign. So rev-vdW-DF2 missed our pass mark (0.2 eV and 25%, with differences under 50% off and 85% right in sign). Trends between faces are barely tested. No measured case had a halogen, a precursor or a large ligand, or was on Mo or a compound.", "In all 26 whole reactions that were checked against tabulated enthalpies (of metal halides, carbonyls and RuO₄), all four methods put the way from the gaseous precursor to the film too far uphill, by a mean 1.6 to 1.9 eV a molecule (47% to 57% of the mean size). Their spread doesn't show this error, and how it's shared among the steps is unknown.", "A random 75 early fragments were searched again, about three times as hard and from another seed. In rev-vdW-DF2 that found a state over 0.1 eV lower (3% of a mean formation energy) in 6 of them, by at most 0.8 eV. The larger ones among them had had about 50 to 65 starts on PET-MAD, where later ones have 112."], "formation_energy_eV": {"reaction": "Hf(solid) + 5 CH4(g) + 2 HCl(g) → HfHCpCl2* + 8 H2(g)", "rev-vdW-DF2": -1.69, "r²SCAN+rVV10": -1.82, "optB88-vdW": -2.07, "RPBE": 0.77, "range": "2.84 eV, 179% of their mean size (0.38 eV without RPBE)", "signs": "differ, but only by RPBE's"}, "in_rev-vdW-DF2": {"bonded": "Hf to 4 Hf and 1 N; Cl to 1 Hf (×2); H to 1 Hf", "bonds_to_the_slab_Å": {"Hf1–N(s)": [2.24], "Hf1–Hf(s)": [3.08, 3.18, 3.3, 3.38], "Cl12–Hf(s)": [2.58], "Cl13–Hf(s)": [2.56], "H14–Hf(s)": [1.99]}, "own_bonds_Å": {"Hf1–C2": 2.49, "Hf1–C4": 2.51, "C2–C4": 1.42, "Hf1–C6": 2.51, "C4–C6": 1.42, "Hf1–C8": 2.49, "C6–C8": 1.42, "Hf1–C10": 2.46, "C2–C10": 1.43, "C8–C10": 1.43, "Hf1–Cl12": 2.58, "Hf1–Cl13": 2.63, "Hf1–H14": 1.96}, "bader_charge_e": -0.84, "bader_charges_e": {"Hf1": 1.76, "C2": -0.13, "C4": -0.15, "C6": -0.14, "C8": -0.14, "C10": -0.27, "Cl12": -0.71, "Cl13": -0.72}, "work_function_eV": {"clean": 2.87, "with_it": 3.25}, "d_band_centre_of_the_bonded_atoms_when_clean_eV": 1.44, "largest_move_of_a_slab_atom_Å": 0.13, "wavenumbers_cm-1": "48 64 67 79 89 123 133 143 184 205 237 251 261 279 283 588 593 696 770 776 800 828 830 866 878 979 999 1042 1051 1108 1139 1235 1347 1350 1408 1414 1451 2998 3130 3138 3145 3151", "structure_Å": "Hf1 0.00 0.00 2.24; C2 -2.06 -0.90 3.29; H3 -3.02 -0.58 2.90; C4 -1.34 -0.28 4.34; H5 -1.65 0.61 4.88; C6 -0.13 -1.01 4.54; H7 0.65 -0.77 5.26; C8 -0.11 -2.08 3.61; H9 0.68 -2.81 3.50; C10 -1.30 -2.01 2.81; H11 -1.66 -2.82 2.17; Cl12 1.11 2.30 2.56; Cl13 2.50 -0.75 2.52; H14 -1.49 1.22 1.92; Hf(s) 1.21 2.21 -0.01; Hf(s) 2.24 -0.89 -0.02; Hf(s) -1.88 1.19 -0.04; Hf(s) -0.85 -1.90 -0.03; N(s) 0.20 0.18 0.01"}, "run_times": ["a search for a fragment's poses with the learned potential PET-MAD (94 atoms): 726 s on 16 vCPUs (Intel Xeon).", "relaxations with a learned potential, and not DFT (94 atoms): 29 s on one shared H100.", "rev-vdW-DF2 relaxation of a slab, 4 runs (80 to 94 atoms): 41 to 1,058 s each on 16 vCPUs (AMD EPYC, Intel Xeon).", "rev-vdW-DF2 single point on a slab, with a search for lower electronic states, 3 runs (80 to 94 atoms): 50 to 960 s each on 16 vCPUs (AMD EPYC, Intel Xeon).", "r²SCAN+rVV10 single point on a slab, with a search for lower electronic states, 2 runs (80 to 94 atoms): 185 to 447 s each on 16 vCPUs (AMD EPYC, Intel Xeon).", "optB88-vdW single point on a slab, with a search for lower electronic states, 2 runs (80 to 94 atoms): 68 to 109 s each on 16 vCPUs (AMD EPYC, Intel Xeon).", "RPBE single point on a slab, with a search for lower electronic states, 2 runs (80 to 94 atoms): 60 to 147 s each on 16 vCPUs (AMD EPYC, Intel Xeon).", "rev-vdW-DF2 force constants of an adsorbate by finite differences in the DFT code, 3 runs (94 atoms): 500 to 2,110 s each on 16 vCPUs (AMD EPYC, Intel Xeon)."]}